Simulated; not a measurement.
{"title": "The resistivity that dilute Ni adds to TaSi2", "method": "Plane-wave PAW DFT in our DFT code, at 570 eV with a Fermi–Dirac smearing of 0.1 eV. In a small cell of 72 sites, r²SCAN relaxed each defect from one or more shaken starts with no symmetry, and the lowest end was searched for lower electronic and magnetic states in each functional but LAK, which is run without spin, and only where r²SCAN finds no moment. A moment that gains under 0.01 eV is dropped. That form, and up to two within 0.2 eV of it, were then relaxed with their symmetry held in a large cell of 243 sites at the crystal's own lattice, which chose between them. The resistivity is that of a lone defect in the infinite metal, to all orders in the large cell's self-consistent potential (on 3×3×3 k-points), and is averaged over its equivalent sites and orientations. One at.% is one defect for each 100 of the crystal's atoms. PBEsol, RPBE and LAK take the same structure, scaled to their own volume of the crystal. It's the cold, dilute limit, with no phonons, clusters or Kondo effect, and with no spin–orbit coupling unless that is named.", "our tests": "In our r²SCAN tests on about ten symmetric defects in six good metals, a denser mesh or a smearing of 0.04 eV changed the resistivity by at most 2%, and a cell of half the size by at most 4% (or 5% for one very weak scatterer). On 28 impurities' places, about twice as many fresh starts of the same kinds found nothing lower by more than about 0.01 eV, but other kinds of start often did. The functionals' spread is no bound on the error. Where H, B, C, N, O, F, P, S, Cl or Ar stands for a host atom, it was also searched from farther off that site. That found a lower form or pair at about one site in five, as their records say. Other guests had that search only in a few roomy hosts. About 600 of the searched sites also had a wider search in VASP, which led to a still lower form or pair at about 4% of them, so some of the rest probably have one too.", "lab check": "This method passed its lab check on elemental metals. The main method differed from the measured residual resistivities of 67 solutes and vacancies, in 12 elemental metals, by 30% on average, where our limit for passing is 35%. The 6 vacancies were off by a factor of 1.6 on average (5 too high), and the 12 solutes in cobalt by a factor of 1.6 on average (11 too low). The worst was a magnetic solute, too low by a factor of 4.9 in r²SCAN, but within a quarter in three other functionals. The main method differed from 6 less certain values, among them Ru's only two, by a factor of 2.3 on average. We found no measurement for Rh, Ir or a compound.", "host": {"formula": "TaSi2", "structure": "C40", "space group": "P6_222 (180)", "a, b and c in r²SCAN, Å": [4.776, 4.776, 6.56]}, "defects": [{"defect": "Ni on the Ta site", "the added resistivity in the dilute limit, in µΩ·cm per at.%, as a mean over directions": {"r²SCAN": 85.1, "PBEsol": 84.0, "RPBE": 83.4, "LAK": 82.5}, "the methods' range, as % of their mean": 3, "that resistivity along each axis, in r²SCAN": {"a": 101.0, "c": 52.4}, "that resistivity from the small cell, in r²SCAN": {"relaxed": 87.8, "with the host's atoms left on their sites": 91.3, "relaxed, with spin–orbit coupling": 87.5}, "the relaxed defect, in r²SCAN": {"nearest atoms' distances from it, Å (and those of their sites in the perfect crystal)": ["1 Si at 2.41 (2.37)", "2 Si at 2.46 (2.53)", "2 Si at 2.51 (2.54)", "2 Si at 2.65 (2.75)", "2 Si at 2.94 (2.97)", "2 Ta at 3.00 (2.97)"], "largest move of a host atom, Å": 0.13, "distance from the site's middle, Å": 0.45, "swelling of the crystal at a fixed number of sites, Å³, from the stress": -3.9, "Bader charge, e": -0.16, "host atoms' median Bader charges, e": {"Ta": 0.94, "Si": -0.47}}, "search": {"starts": 1}}, {"defect": "Ni on the Si site", "the added resistivity in the dilute limit, in µΩ·cm per at.%, as a mean over directions": {"r²SCAN": 48.8, "PBEsol": 47.2, "RPBE": 46.5, "LAK": 47.8}, "the methods' range, as % of their mean": 5, "that resistivity along each axis, in r²SCAN": {"a": 55.3, "c": 35.7}, "that resistivity from the small cell, in r²SCAN": {"relaxed": 50.6, "with the host's atoms left on their sites": 60.2, "relaxed, with spin–orbit coupling": 50.6}, "the relaxed defect, in r²SCAN": {"nearest atoms' distances from it, Å (and those of their sites in the perfect crystal)": ["2 Si at 2.44 (2.56)", "1 Si at 2.49 (2.66)", "2 Si at 2.64 (2.81)", "2 Ta at 2.65 (2.59)", "2 Ta at 2.78 (2.74)", "1 Ta at 2.83 (2.78)"], "largest move of a host atom, Å": 0.17, "swelling of the crystal at a fixed number of sites, Å³, from the stress": 0.1, "Bader charge, e": -0.45, "host atoms' median Bader charges, e": {"Ta": 0.94, "Si": -0.47}}, "search": {"starts": 1}}], "where it sits": {"about": "Each place's energy over the lowest one's, in eV, with any host atom that it replaces returned to the crystal. Vibrations are left out, and this doesn't say how much dissolves. The energies depend on the host's chemical potentials, and are given at the two outer bounds, where one of its own point defects costs nothing. A compound that forms a second phase first can stop an eV or more short of either. A functional is left out if those defects lack it, or if in it they would form by themselves. A place that is lowest at both bounds is lowest at any composition, and otherwise these don't settle it. From the small cell to the large one, the difference between the host's two chemical potentials moves in r²SCAN by about 0.3 eV at the bound that is rich in Si, so these energies may not have converged.", "at the bound that is rich in Ta": {"on the Ta site": {"r²SCAN": 3.92, "PBEsol": 3.76, "RPBE": 3.61}, "on the Si site": {"r²SCAN": 0.0, "PBEsol": 0.0, "RPBE": 0.0}}, "at the bound that is rich in Si": {"on the Ta site": {"r²SCAN": 0.0, "PBEsol": 0.0, "RPBE": 0.0}, "on the Si site": {"r²SCAN": 2.32, "PBEsol": 2.46, "RPBE": 2.02}}, "halfway between those": {"on the Ta site": {"r²SCAN": 0.8, "PBEsol": 0.65, "RPBE": 0.79}, "on the Si site": {"r²SCAN": 0.0, "PBEsol": 0.0, "RPBE": 0.0}}}, "series": ["The resistivity of Ni in place of an atom in conductors for wiring", "The resistivity of foreign atoms on the Ta site of TaSi2", "The resistivity of foreign atoms on the Si site of TaSi2"], "structures, in r²SCAN": {"crystal": {"primitive vectors, Å": [[4.7755, 0.0, 0.0], [-2.3878, 4.1357, 0.0], [0.0, 0.0, 6.5604]], "atoms, Å": ["Ta -1.1939 2.0679 1.0934", "Ta 1.1939 2.0679 5.467", "Ta 2.3878 0 3.2802", "Si 2.3878 2.8239 3.2802", "Si -1.2517 3.4798 5.467", "Si 1.2517 3.4798 1.0934", "Si 0 1.3119 3.2802", "Si 3.6394 0.6559 5.467", "Si 1.1361 0.6559 1.0934"], "supercell, in primitive vectors": [[3, 0, 0], [0, 3, 0], [0, 0, 3]]}, "Ni on the Ta site": {"place in the crystal, Å": [-1.194, 2.068, 1.093], "nearest atoms, from there": ["Ni 0.393 0.227 0", "Si -1.121 0.657 2.134", "Si 0.008 -1.299 -2.134", "Si 1.133 -0.686 2.163", "Si -0.028 1.325 -2.163", "Si -2.308 1.383 -0.022", "Si 0.044 -2.691 0.022", "Si 2.323 -1.373 -0.013", "Si -0.028 2.699 0.013", "Si 2.479 1.431 0", "Si -2.485 -1.434 0", "Ta -1.204 -2.07 2.205", "Ta -2.395 -0.008 -2.205", "Ta 2.404 0.001 -2.209", "Ta 1.203 2.081 2.209", "Si -1.183 3.364 2.189", "Si 2.322 -2.707 -2.189", "Si -2.328 2.711 -2.193", "Si 1.184 -3.371 2.193", "Si -3.576 -0.757 2.185", "Si -2.444 -2.719 -2.185", "Si 3.579 0.76 2.187", "Si 2.447 2.719 -2.187", "Si -0.066 1.405 4.371", "Si 1.184 -0.759 -4.371", "Si 0.056 -1.41 4.381", "Si -1.193 0.753 -4.381"]}, "Ni on the Si site": {"place in the crystal, Å": [2.388, 2.824, 3.28], "nearest atoms, from there": ["Ni 0 -0.04 0", "Si -1.08 0.615 -2.085", "Si 1.08 0.615 2.085", "Si 0 2.455 0", "Si -2.249 -1.417 -0.03", "Si 2.249 -1.417 0.03", "Ta -1.215 -0.757 2.246", "Ta 1.215 -0.757 -2.246", "Ta -2.42 1.33 0.008", "Ta 2.42 1.33 -0.008", "Ta 0 -2.874 0", "Si -1.13 1.954 2.178", "Si 1.13 1.954 -2.178", "Si 1.223 -2.149 2.183", "Si -1.223 -2.149 -2.183", "Ta -1.189 3.381 -2.179", "Ta 1.189 3.381 2.179", "Ta -3.59 -0.765 -2.188", "Ta 3.59 -0.765 2.188", "Si -3.636 0.654 2.195", "Si -1.256 -3.474 2.195", "Si 1.256 -3.474 -2.195", "Si 3.636 0.654 -2.195", "Si -1.129 0.67 4.385", "Si 1.129 0.67 -4.385", "Ta -1.186 -0.753 -4.368", "Ta 1.186 -0.753 4.368"]}}, "run_times": ["r²SCAN relaxation of the perfect crystal in our DFT code (9 atoms): 12 s on 8 vCPUs (AMD EPYC).", "r²SCAN relaxations from several starts, without symmetry, in our DFT code, 2 runs (72 atoms): 1,874 to 3,040 s each on 16 vCPUs (Intel Xeon).", "r²SCAN search for lower electronic states in our DFT code, 2 runs (72 atoms): 407 to 675 s each on 16 vCPUs (AMD EPYC 9R45, Intel Xeon 6975P-C).", "PBEsol stresses of the perfect crystal, for its volume, in our DFT code (9 atoms): 28 s on 8 vCPUs (AMD EPYC).", "PBEsol search for lower electronic states in our DFT code, 2 runs (72 atoms): 315 to 807 s each on 16 vCPUs (Intel Xeon).", "RPBE stresses of the perfect crystal, for its volume, in our DFT code (9 atoms): 27 s on 8 vCPUs (AMD EPYC).", "RPBE search for lower electronic states in our DFT code, 2 runs (72 atoms): 299 to 360 s each on 16 vCPUs (Intel Xeon 6975P-C).", "r²SCAN relaxation in our DFT code, in which at least one calculation stopped for want of memory, 2 runs: 280 to 633 s each on 16 vCPUs (AMD EPYC, Intel Xeon 6975P-C).", "r²SCAN relaxation in our DFT code, 2 runs (243 atoms): 28 to 38 s each on one H100.", "r²SCAN residual resistivity in our DFT code, in which at least one calculation stopped for want of memory, 2 runs: 511 to 1,233 s each on 16 vCPUs (AMD EPYC, Intel Xeon).", "r²SCAN residual resistivity in our DFT code, 2 runs (243 atoms): 35 to 36 s each on one H100.", "PBEsol residual resistivity in our DFT code, in which at least one calculation stopped for want of memory, 2 runs: 467 to 708 s each on 16 vCPUs (Intel Xeon, Intel Xeon 6975P-C).", "PBEsol residual resistivity in our DFT code, 2 runs (243 atoms): 29 to 32 s each on one H100.", "RPBE residual resistivity in our DFT code, in which at least one calculation stopped for want of memory, 2 runs: 664 to 717 s each on 16 vCPUs (Intel Xeon 6975P-C).", "RPBE residual resistivity in our DFT code, 2 runs (243 atoms): 33 to 37 s each on one H100.", "LAK stresses of the perfect crystal, for its volume, in our DFT code (9 atoms): 35 s on 8 vCPUs (AMD EPYC).", "LAK residual resistivity in our DFT code, in which at least one calculation stopped for want of memory, 2 runs: 326 to 525 s each on 16 vCPUs (AMD EPYC 9755, Intel Xeon).", "LAK residual resistivity in our DFT code, 2 runs (243 atoms): 38 to 44 s each on one H100.", "r²SCAN residual resistivity in our DFT code, 4 runs (72 atoms): 158 to 743 s each on 16 vCPUs (AMD EPYC 9R45, Intel Xeon, Intel Xeon 6975P-C).", "r²SCAN+SOC residual resistivity in our DFT code, in which at least one calculation stopped for want of memory, 2 runs: 127 to 145 s each on 16 vCPUs (Intel Xeon, Intel Xeon 6975P-C).", "r²SCAN+SOC residual resistivity in our DFT code, 2 runs (72 atoms): 46 to 48 s each on one H100.", "r²SCAN single point on the perfect supercell in our DFT code, 2 runs (72 to 243 atoms): 21 to 67 s each on 16 vCPUs (AMD EPYC).", "PBEsol single point on the perfect supercell in our DFT code (243 atoms): 89 s on 16 vCPUs (AMD EPYC).", "RPBE single point on the perfect supercell in our DFT code (243 atoms): 66 s on 16 vCPUs (AMD EPYC).", "r²SCAN stresses of the perfect crystal, for its volume, in our DFT code (9 atoms): 31 s on 8 vCPUs (AMD EPYC)."]}